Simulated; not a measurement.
{"formula": "CsYBeF6", "space_group": "P2_1/m", "property": "electric field gradients and quadrupole couplings", "method": {"name": "r²SCAN", "program": "dft", "known_error": "In our tests on 74 crystals, 83 quadrupole couplings of various elements lay typically 10% from the measured ones, and within 25% four times in five, though small ones can be far off."}, "notes": ["The gradients are for atoms at rest. Vzz is the tensor's principal value of largest size. A coupling is the size of eQVzz/h, for the isotope's tabulated quadrupole moment Q (Stone, IAEA, INDC(NDS)-0833, 2021). A site's number counts its element's sites in the structure's order.", "The remaining notes are on the crystal's structure and ground state.", "The gap of a halide in r²SCAN is typically 25 to 35% too narrow, by our tests."], "caution": "Some of these results are doubtful; see the notes after them.", "structure": {"cell": {"a": 6.595, "b": 5.892, "c": 7.535, "beta": 115.39}, "sites": [["Cs", "2e", 0.1084, 0.25, 0.2282], ["Y", "2e", 0.407, 0.25, 0.8237], ["Be", "2e", 0.7654, 0.25, 0.5298], ["F", "2e", 0.0164, 0.25, 0.6814], ["F", "2e", 0.624, 0.25, 0.6494], ["F", "4f", 0.2864, 0.5381, 0.604], ["F", "4f", 0.3163, 0.5003, 0.0073]], "relaxed_in": "r²SCAN", "starting_structure": "a guess, made by putting other elements into another crystal's structure, and relaxing or resizing it with learned potentials"}, "values": {"sites": {"Cs": {"Vzz_1e21_V_per_m2": 2.23, "asymmetry": 0.29, "isotope": "133Cs", "quadrupole_coupling_size_MHz": 0.185, "highest_NQR_line_MHz": 0.039}, "Y": {"Vzz_1e21_V_per_m2": -3.72, "asymmetry": 0.86}, "Be": {"Vzz_1e21_V_per_m2": 0.047, "asymmetry": 0.87, "Vzz_axis": "along b", "isotope": "9Be", "quadrupole_coupling_size_MHz": 0.06, "highest_NQR_line_MHz": 0.034}, "F1": {"Vzz_1e21_V_per_m2": 8.03, "asymmetry": 0.04}, "F2": {"Vzz_1e21_V_per_m2": 8.26, "asymmetry": 0.02}, "F3": {"Vzz_1e21_V_per_m2": 7.95, "asymmetry": 0.2}, "F4": {"Vzz_1e21_V_per_m2": 3.15, "asymmetry": 0.04}}}, "ground_state": {"method": "r²SCAN", "program": "dft", "energy_above_hull_meV_per_atom": 0, "magnetic_order": "none"}, "notes_on_the_results": {"notes": ["Where the asymmetry is near 1, Vzz's sign and axis say little."]}, "run_times": {"this_property": ["r²SCAN single point with electric field gradients (18 atoms, 150 k-points): 11 s on 16 vCPUs (Intel Xeon)."]}}